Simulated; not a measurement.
{"formula": "Ge2Se3S", "space_group": "Cm", "property": "Raman spectrum", "method": {"name": "harmonic modes at Γ, from force constants by displacements in r²SCAN+rVV10, and Born charges and Raman tensors by perturbation theory in r²SCAN, with Placzek's formula for a powder's areas at 532 nm and 300 K, off resonance", "program": "The DFT code, with our own scripts for the modes, their symmetries and their areas", "known_error": "In our tests on 40 insulators, half of 110 measured Raman lines were met within 1.4%, and nine in ten within 7%; the line of largest area was the one that is measured strongest in 8 of 10 crystals (whose spectra we took from memory), and no efficiency was set against a measured one."}, "notes": ["Strongest means of largest area. Widths aren't calculated, and a narrow line may stand taller.", "Only a few kinds of bond are examined in naming a mode's motion, so it may also stretch others.", "Stability away from Γ wasn't calculated.", "The remaining notes are on the crystal's structure and ground state.", "The gap in r²SCAN+rVV10 is typically 20 to 30% too narrow, by our tests."], "caution": "Some of these results are doubtful; see the notes after them.", "values": {"lines_allowed_by_symmetry": 15, "strongest_line_cm-1": 248, "strongest_line_percent_of_area": 40, "strongest_line_efficiency_1e-9_per_cm_per_sr": 3700, "total_efficiency_1e-9_per_cm_per_sr": 9200, "lines": [{"frequency_cm-1": 56, "symmetry": "A′", "area_percent_of_strongest": 3, "kinetic_energy_and_motion": "Se 90%"}, {"frequency_cm-1": 85, "symmetry": "A″", "area_percent_of_strongest": 30, "kinetic_energy_and_motion": "Se 52%, Ge 47%"}, {"frequency_cm-1": 86, "symmetry": "A′", "area_percent_of_strongest": 13, "kinetic_energy_and_motion": "Se 91%"}, {"frequency_cm-1": 94, "symmetry": "A″", "area_percent_of_strongest": 13, "kinetic_energy_and_motion": "Ge 58%, Se 31%"}, {"frequency_cm-1": 101, "symmetry": "A′", "area_percent_of_strongest": 2, "kinetic_energy_and_motion": "Se 75%, Ge 17%"}, {"frequency_cm-1": 132, "symmetry": "A′", "area_percent_of_strongest": 3, "kinetic_energy_and_motion": "S 74%, Se 21%"}, {"frequency_cm-1": 189, "symmetry": "A′", "area_percent_of_strongest": 33, "kinetic_energy_and_motion": "Se 66%, Ge 29%"}, {"frequency_cm-1": 202, "symmetry": "A″", "area_percent_of_strongest": 1, "kinetic_energy_and_motion": "Se 78%, Ge 17%; stretches Ge–Se"}, {"frequency_cm-1": 234, "symmetry": "A″", "area_percent_of_strongest": 17, "kinetic_energy_and_motion": "Ge 54%, Se 46%; stretches Ge–Se"}, {"frequency_cm-1": 244, "symmetry": "A″", "area_percent_of_strongest": 11, "kinetic_energy_and_motion": "Ge 64%, Se 36%; stretches Ge–Se"}, {"frequency_cm-1": 248, "symmetry": "A′", "area_percent_of_strongest": 100, "kinetic_energy_and_motion": "Se 69%, Ge 20%; stretches Ge–Se"}, {"frequency_cm-1": 305, "symmetry": "A′", "area_percent_of_strongest": 1, "kinetic_energy_and_motion": "Ge 56%, Se 43%; stretches Ge–Se"}, {"frequency_cm-1": 324, "symmetry": "A″", "area_percent_of_strongest": 4, "kinetic_energy_and_motion": "S 74%, Ge 26%; stretches Ge–S"}, {"frequency_cm-1": 328, "symmetry": "A′", "area_percent_of_strongest": 8, "kinetic_energy_and_motion": "Ge 68%, Se 30%; stretches Ge–Se"}, {"frequency_cm-1": 409, "symmetry": "A′", "area_percent_of_strongest": 12, "kinetic_energy_and_motion": "S 69%, Ge 30%; stretches Ge–S"}], "optical_modes_by_where_symmetry_allows_them": {"Raman and infrared": "9A′ + 6A″"}, "mean_electronic_permittivity": 5.4}, "structure": {"cell": {"a": 10.997, "b": 6.062, "c": 6.196, "beta": 124.58}, "sites": [["Ge", "4b", 0, 0.2476, 0], ["Se", "2a", 0.1346, 0, 0.355], ["Se", "2a", 0.3659, 0, 0.081], ["Se", "2a", 0.6286, 0, 0.9065], ["S", "2a", 0.8751, 0, 0.6771]], "relaxed_in": "r²SCAN+rVV10", "starting_structure": "a calculated one from the Open Quantum Materials Database"}, "ground_state": {"method": "r²SCAN+rVV10", "program": "dft", "energy_above_hull_meV_per_atom": 43, "magnetic_order": "none"}, "notes_on_the_results": {"notes": ["In the vibration at 248 cm⁻¹, with the largest move of an atom taken as 0.1 Å, the first-order changes of length include +0.06 to +0.09 Å for Ge–Se (2.36 to 2.37 Å long).", "With a least direct gap of only 1.48 eV in r²SCAN+rVV10, the Raman strengths are rough, and in our test a gap of 1.2 eV gave ZnO the wrong strongest line. They grow fast as a gap narrows, so any error in the gap shows in them, and a laser of 2.33 eV that is near the real gap, or above it, gives other strengths, by resonance.", "Polar modes are given at their transverse frequencies, with only the Raman area that is scattered within about 15 cm⁻¹ of those. Their longitudinal and oblique waves scatter at other frequencies, up to 415 cm⁻¹, and are left out of the lines, the total and the shares.", "The remaining notes are on the crystal's structure and ground state.", "In a separate calculation of its elastic constants at 0 K, a strain lowered the structure's energy, so it came out mechanically unstable. These values are for it undistorted."]}, "run_times": {"this_property": ["r²SCAN+rVV10 finite-difference Γ-point phonons with their ground state (6 atoms, 5×5×5 k-mesh): 69 s on 16 vCPUs (AMD EPYC).", "r²SCAN DFPT permittivity and Born charges with their ground state (6 atoms, 5×5×5 k-mesh, further k-points of its own for the field's response): 20 s on 16 vCPUs (AMD EPYC).", "r²SCAN DFPT Raman tensors and χ⁽²⁾ with their ground state (6 atoms, 4×4×4 k-mesh, 6×6×6 k-mesh for the density and further k-points of its own for the field's response): 2.6 min on 16 vCPUs (AMD EPYC).", "Together these used 66 vCPU-minutes."]}}